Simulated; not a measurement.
{"material": "amorphous SiO₂/largely crystalline HfO₂ with an oxide layer of 75% Sn and 25% Tc", "family": "dipole layers between amorphous silica and largely crystalline hafnia", "design": {"dopant": "Tc", "codopant": "Sn", "share": 75}, "added_cations_1e14_per_cm2": {"Sn": 5.44, "Tc": 1.81}, "method": "Learned potentials made this structure. NEP89 quenched the two films, and PET-MAD relaxed them, and then, with every mass set to 25 u, melted the middle of the stack at 5000 K, held it at 3200 K for 4.5 ps, cooled it to 1400 K in 9 ps and then to 100 K, and relaxed it. r²SCAN at 500 eV (PAW, Γ point, dipole correction) then relaxed it for up to 12 steps, towards 0.12 eV/Å. Atoms tagged 0 stayed where the potentials put them, and those tagged 2 moved as one body. The undoped stacks' and crystalline oxides' values were calculated beforehand in the DFT code, with the same PAW files. A threshold shift is the vacuum step of a blank, which is the same stack with a layer of HfO₂, less this stack's. In trials with Tc alone, no chain of bonds joined the silica to the hafnia in 8 of 11 cells. The shift of such a cell is that of two separate faces with the oxide between them, and not of a bonded gate stack.", "check_against_measurements": "This method missed its check: for six elements, differences between mean shifts were 0.32 V off, where 0.25 was allowed and predicting no change gives 0.44. That supports a large change's direction, and not its size. The other quantities are unchecked. No measured shift was compared for Sn. No measured shift was compared for Tc.", "limits": "There is no silicon channel, gate metal or fixed charge, and the layer was put at the interface by hand. The potentials have no explicit long-range electrostatics. PET-MAD's energies favour large dipoles more than r²SCAN's do, so it probably exaggerates differences between layers. The slab's free faces can set its gap. The melt's height is fixed by an assumed volume for each oxide, which the added thickness mostly repeats.", "note": "This is one small glass. Its step scatters from glass to glass by 0.6 to 1.2 V, depending on the layer, so only the mean of many is a prediction. A state's shares are as the DFT code divides it among the atoms, and another division would give other shares.", "zero_of_the_shifts": "The blank only adds HfO₂ to HfO₂, which should shift nothing, yet its vacuum step lies 0.26 ± 0.05 V from that of the stack with no layer, for an unknown cause. So the zero of these shifts is unsure by about that much, and those from the blank were mostly more negative than the measured ones.", "threshold_shift_of_all_cells_V": {"mean": 0.016, "standard_error": 0.079, "cells": 110, "mean_from_the_stack_with_no_layer": 0.303}, "r2SCAN": {"vacuum_step_hafnia_less_silica_eV": -1.123, "slab_gap_eV": 0.866, "highest_filled_state_shares": {"O": 0.95, "Si": 0.01, "Hf": 0.03, "Sn": 0.01, "Tc": 0.0}, "lowest_empty_state_shares": {"O": 0.5, "Si": 0.01, "Hf": 0.0, "Sn": 0.01, "Tc": 0.48}, "threshold_shift_V": -0.499, "largest_force_left_eV_per_angstrom": 0.118, "dopants": {"Sn": {"effective_coordination_number": 4.44, "oxygen_bond_angstrom": 1.991, "share_of_its_oxygens_on_Si": 0.4, "share_of_its_oxygens_on_Hf": 0.4}, "Tc": {"effective_coordination_number": 4.34, "oxygen_bond_angstrom": 1.772, "share_of_its_oxygens_on_Si": 0.2, "share_of_its_oxygens_on_Hf": 0.5}}, "Si_O_Si_bridges": 41, "oxygens_on_one_Si": 14, "O_O_bonds": 0}, "structure_from_the_learned_potentials": {"cell_angstrom": [10.5, 10.5, 30.0], "elements": "O Si O Si O O O Si Si Si Si O O O O O O O Si O O O O O O O O Si Si O O O Si Si Si Si O O O O O Si O Si Si O O Si O O O Si Si Si O O Si O O O O O O O O O O Si Si O O Si O O O O Hf O Hf O Hf O O O O O O O Hf O O O O Hf O Hf Hf Hf Hf Hf O O O O O O O O Hf Hf O O O O O O O O Hf Hf O O Hf O Hf O O Hf O Hf O Hf O O Hf O Hf O Hf Hf O Hf O O O O O O O Sn O O O Sn O Tc O O Sn O O Sn Tc O O O O Sn O O Sn", "tags": "111000110111011110001100110111010010110011110001111000000001000001000001122112111111121221121221221122221211112111222112122222222112112122121122111111111111111111111111111", "positions_angstrom": [[0.883, 3.089, 11.815], [1.414, 1.574, 11.936], [7.034, 2.796, 9.944], [8.991, 2.382, 6.368], [5.299, 9.043, 7.267], [9.316, 6.219, 5.282], [6.822, 4.99, 16.94], [3.614, 2.6, 13.247], [4.609, 7.704, 7.85], [1.982, 4.22, 11.43], [7.978, 3.792, 10.88], [1.651, 9.633, 9.524], [9.418, 9.768, 7.629], [8.767, 0.83, 9.882], [6.803, 5.812, 9.653], [2.991, 8.446, 11.786], [4.279, 5.215, 9.581], [3.86, 3.095, 8.155], [1.38, 1.75, 6.727], [6.755, 5.609, 5.274], [0.731, 8.812, 18.809], [4.82, 7.712, 9.424], [10.026, 8.776, 5.281], [5.055, 3.831, 6.015], [7.128, 4.512, 12.08], [8.893, 2.699, 11.685], [8.08, 2.36, 7.722], [5.344, 6.308, 10.099], [7.525, 3.689, 16.301], [9.03, 5.44, 13.586], [10.437, 7.407, 7.479], [3.381, 3.537, 14.536], [5.292, 5.45, 5.948], [2.692, 6.386, 6.299], [2.438, 0.509, 9.296], [8.342, 5.941, 8.907], [5.107, 6.714, 11.653], [8.969, 4.844, 9.998], [0.071, 2.704, 6.64], [8.96, 0.892, 5.663], [1.973, 4.287, 9.803], [4.45, 8.063, 12.313], [4.381, 7.599, 13.933], [8.998, 1.091, 11.48], [9.948, 10.167, 6.131], [8.339, 5.241, 7.467], [8.464, 3.611, 5.449], [7.578, 1.538, 9.014], [5.011, 1.814, 13.152], [5.675, 7.348, 16.447], [3.534, 5.746, 16.671], [4.161, 2.634, 6.633], [5.199, 0.071, 7.782], [8.218, 5.172, 5.848], [0.951, 0.298, 6.128], [2.693, 2.35, 5.961], [10.4, 7.28, 5.848], [2.547, 5.174, 7.392], [3.906, 0.121, 8.76], [10.121, 8.241, 10.009], [8.208, 7.57, 8.748], [5.4, 6.366, 7.315], [3.919, 6.022, 5.264], [6.625, 0.3, 8.489], [1.715, 1.569, 8.29], [2.445, 1.229, 10.738], [4.995, 1.237, 6.656], [9.597, 8.398, 8.479], [3.162, 4.442, 8.72], [3.12, 7.67, 7.193], [1.366, 6.71, 5.447], [7.496, 4.964, 13.604], [8.095, 5.742, 20.146], [1.9, 9.752, 24.731], [1.901, 6.254, 24.736], [3.118, 6.245, 20.077], [4.34, 4.43, 20.557], [1.899, 2.751, 24.732], [6.782, 9.562, 19.378], [3.103, 9.521, 20.715], [3.868, 0.863, 20.539], [7.337, 1.008, 14.923], [2.461, 0.995, 19.066], [2.993, 2.831, 20.669], [4.569, 2.103, 16.564], [4.306, 4.504, 22.722], [5.543, 9.261, 12.354], [9.555, 4.509, 22.721], [3.051, 8.002, 24.307], [5.617, 9.654, 21.056], [0.027, 9.937, 21.125], [9.559, 8.001, 22.722], [8.807, 6.599, 17.664], [3.048, 1.002, 24.304], [6.826, 1.004, 22.918], [9.533, 1.223, 20.578], [0.465, 9.752, 23.202], [5.716, 6.253, 23.206], [1.147, 10.4, 17.791], [10.174, 8.156, 20.335], [9.552, 1.008, 22.719], [1.58, 4.504, 22.917], [9.592, 9.756, 24.67], [9.59, 2.756, 24.672], [7.756, 0.756, 19.771], [9.593, 6.253, 24.678], [5.203, 0.716, 18.923], [8.385, 8.53, 19.729], [4.764, 0.232, 16.877], [9.592, 4.632, 20.593], [6.83, 4.505, 22.916], [10.065, 10.234, 16.516], [0.318, 2.818, 21.03], [1.693, 2.785, 17.102], [4.302, 1.003, 22.722], [7.152, 6.253, 24.735], [4.342, 9.754, 24.68], [0.076, 4.367, 18.796], [7.044, 6.15, 18.568], [8.297, 1.004, 24.304], [2.925, 10.128, 16.846], [4.342, 6.251, 24.675], [8.302, 8.003, 24.306], [1.585, 8.003, 22.916], [3.048, 4.501, 24.306], [7.149, 2.755, 24.733], [6.832, 8.002, 22.918], [5.712, 2.755, 23.206], [7.151, 9.752, 24.732], [1.533, 2.815, 19.175], [0.018, 1.327, 18.865], [5.713, 9.752, 23.207], [5.321, 6.191, 21.197], [5.808, 7.738, 19.126], [0.463, 2.754, 23.203], [0.755, 5.812, 15.43], [8.3, 4.504, 24.305], [1.577, 1.003, 22.915], [3.325, 3.57, 16.474], [0.465, 6.254, 23.206], [5.489, 2.582, 20.978], [4.318, 7.958, 20.614], [4.307, 8.009, 22.725], [4.339, 2.753, 24.674], [8.361, 3.019, 20.366], [9.151, 3.763, 16.26], [6.777, 9.858, 17.353], [7.116, 3.798, 14.685], [3.461, 7.888, 18.295], [6.247, 0.32, 13.393], [7.192, 2.431, 17.329], [3.406, 3.634, 11.981], [5.35, 9.706, 15.075], [8.228, 10.187, 16.018], [5.845, 4.412, 19.207], [5.953, 7.836, 14.887], [7.922, 0.275, 12.318], [7.641, 8.561, 14.843], [0.305, 6.234, 13.563], [6.614, 6.302, 14.077], [3.127, 4.354, 18.629], [1.123, 8.682, 11.186], [2.841, 6.301, 18.189], [0.083, 0.586, 11.849], [2.362, 1.49, 13.245], [1.518, 5.606, 12.13], [1.186, 6.491, 17.924], [6.717, 2.519, 19.301], [0.248, 6.315, 21.052], [0.294, 8.07, 12.872], [10.094, 5.293, 16.99]]}, "structure_after_r2SCAN": {"cell_angstrom": [10.5, 10.5, 30.0], "elements": "O Si O Si O O O Si Si Si Si O O O O O O O Si O O O O O O O O Si Si O O O Si Si Si Si O O O O O Si O Si Si O O Si O O O Si Si Si O O Si O O O O O O O O O O Si Si O O Si O O O O Hf O Hf O Hf O O O O O O O Hf O O O O Hf O Hf Hf Hf Hf Hf O O O O O O O O Hf Hf O O O O O O O O Hf Hf O O Hf O Hf O O Hf O Hf O Hf O O Hf O Hf O Hf Hf O Hf O O O O O O O Sn O O O Sn O Tc O O Sn O O Sn Tc O O O O Sn O O Sn", "tags": "111000110111011110001100110111010010110011110001111000000001000001000001122112111111121221121221221122221211112111222112122222222112112122121122111111111111111111111111111", "positions_angstrom": [[0.985, 3.123, 11.896], [1.524, 1.605, 11.959], [7.082, 2.75, 9.964], [8.991, 2.382, 6.368], [5.299, 9.043, 7.267], [9.316, 6.219, 5.282], [7.21, 5.116, 16.808], [3.787, 2.634, 13.133], [4.609, 7.704, 7.85], [2.057, 4.233, 11.392], [8.058, 3.769, 10.835], [1.666, 9.659, 9.507], [9.418, 9.768, 7.629], [8.874, 0.842, 9.801], [6.807, 5.79, 9.639], [3.06, 8.478, 11.786], [4.261, 5.229, 9.588], [3.86, 3.095, 8.155], [1.38, 1.75, 6.727], [6.755, 5.609, 5.274], [1.117, 8.895, 18.596], [4.83, 7.708, 9.423], [10.026, 8.776, 5.281], [5.055, 3.831, 6.015], [7.241, 4.508, 12.039], [9.01, 2.693, 11.621], [8.08, 2.36, 7.722], [5.356, 6.3, 10.085], [7.886, 3.788, 16.192], [9.194, 5.524, 13.451], [10.437, 7.407, 7.479], [3.658, 3.617, 14.392], [5.292, 5.45, 5.948], [2.692, 6.386, 6.299], [2.456, 0.534, 9.289], [8.342, 5.941, 8.907], [5.156, 6.72, 11.64], [9.01, 4.846, 9.963], [0.071, 2.704, 6.64], [8.96, 0.892, 5.663], [1.959, 4.253, 9.774], [4.54, 8.105, 12.256], [4.589, 7.666, 13.895], [9.13, 1.092, 11.395], [9.948, 10.167, 6.131], [8.339, 5.241, 7.467], [8.464, 3.611, 5.449], [7.614, 1.512, 9.0], [5.185, 1.851, 12.983], [6.029, 7.473, 16.318], [3.936, 5.832, 16.497], [4.161, 2.634, 6.633], [5.199, 0.071, 7.782], [8.218, 5.172, 5.848], [0.951, 0.298, 6.128], [2.693, 2.35, 5.961], [10.4, 7.28, 5.848], [2.547, 5.174, 7.392], [3.906, 0.121, 8.76], [10.158, 8.244, 9.997], [8.208, 7.57, 8.748], [5.4, 6.366, 7.315], [3.919, 6.022, 5.264], [6.625, 0.3, 8.489], [1.715, 1.569, 8.29], [2.504, 1.26, 10.724], [4.995, 1.237, 6.656], [9.597, 8.398, 8.479], [3.162, 4.442, 8.72], [3.12, 7.67, 7.193], [1.366, 6.71, 5.447], [7.69, 4.981, 13.518], [8.581, 5.822, 19.998], [2.386, 9.815, 24.542], [2.387, 6.317, 24.547], [3.558, 6.304, 19.908], [4.792, 4.509, 20.379], [2.385, 2.814, 24.543], [7.232, 9.631, 19.188], [3.553, 9.59, 20.56], [4.308, 0.923, 20.384], [7.601, 1.022, 14.735], [2.881, 1.035, 18.904], [3.458, 2.895, 20.489], [4.993, 2.19, 16.369], [4.791, 4.567, 22.533], [5.643, 9.292, 12.255], [10.041, 4.572, 22.532], [3.537, 8.065, 24.118], [6.075, 9.718, 20.861], [0.489, 9.988, 20.933], [10.045, 8.065, 22.534], [9.223, 6.691, 17.505], [3.534, 1.065, 24.115], [7.312, 1.067, 22.73], [9.998, 1.267, 20.401], [0.951, 9.815, 23.013], [6.202, 6.316, 23.017], [1.53, 10.476, 17.583], [10.611, 8.212, 20.16], [10.038, 1.071, 22.53], [2.066, 4.567, 22.728], [10.078, 9.819, 24.481], [10.076, 2.819, 24.483], [8.214, 0.821, 19.588], [10.079, 6.316, 24.489], [5.632, 0.786, 18.754], [8.812, 8.589, 19.559], [5.148, 0.332, 16.745], [10.059, 4.691, 20.434], [7.316, 4.568, 22.727], [10.436, 10.288, 16.253], [0.787, 2.859, 20.842], [2.133, 2.84, 16.934], [4.788, 1.066, 22.533], [7.638, 6.316, 24.546], [4.828, 9.818, 24.491], [0.498, 4.389, 18.625], [7.481, 6.242, 18.464], [8.783, 1.067, 24.115], [3.323, 10.224, 16.668], [4.828, 6.314, 24.486], [8.788, 8.066, 24.117], [2.071, 8.066, 22.727], [3.534, 4.564, 24.117], [7.635, 2.818, 24.544], [7.318, 8.065, 22.729], [6.198, 2.818, 23.017], [7.637, 9.815, 24.544], [1.992, 2.855, 19.01], [0.443, 1.391, 18.666], [6.199, 9.815, 23.018], [5.792, 6.263, 20.988], [6.226, 7.829, 18.924], [0.948, 2.817, 23.014], [1.065, 5.894, 15.291], [8.786, 4.567, 24.116], [2.062, 1.066, 22.726], [3.742, 3.655, 16.325], [0.95, 6.318, 23.017], [5.944, 2.639, 20.802], [4.765, 8.035, 20.442], [4.793, 8.072, 22.536], [4.825, 2.816, 24.485], [8.826, 3.075, 20.206], [9.506, 3.877, 16.084], [7.18, 9.928, 17.158], [7.387, 3.822, 14.608], [3.826, 8.012, 18.139], [6.403, 0.356, 13.26], [7.595, 2.517, 17.2], [3.502, 3.639, 11.864], [5.619, 9.761, 14.927], [8.59, 10.256, 15.802], [6.322, 4.478, 19.069], [6.216, 7.897, 14.731], [8.04, 0.235, 12.173], [7.879, 8.613, 14.631], [0.475, 6.289, 13.486], [6.788, 6.318, 14.002], [3.571, 4.426, 18.458], [1.18, 8.711, 11.15], [3.291, 6.399, 18.028], [0.196, 0.612, 11.835], [2.536, 1.523, 13.223], [1.643, 5.663, 12.03], [1.615, 6.522, 17.8], [7.176, 2.58, 19.165], [0.727, 6.374, 20.852], [0.391, 8.135, 12.853], [10.493, 5.346, 16.885]]}, "run_times": ["melt and quench of 2 cells with the learned potential PET-MAD, 64 runs (171 atoms): 4,347 to 7,940 s each on 4 vCPUs (AMD EPYC).", "r²SCAN relaxation, 126 runs (171 atoms): 133 to 1,594 s each on 16 vCPUs (AMD EPYC, Intel Xeon).", "HSE06 single point, 4 runs (171 atoms): 742 to 1,314 s each on 16 vCPUs (AMD EPYC)."]}